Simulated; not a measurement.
{"formula": "Y2PtIn", "space_group": "P4/mmm", "property": "relaxed structure and formation energy", "method": {"name": "r²SCAN", "program": "our DFT code", "known_error": "On alloys and other crystals with few anions or none in our tests, it missed measured formation enthalpies by 0.05 eV per atom and volumes by 1.5% on average. Its competing phases and elements may have used any of our builds. Put on one zero, their energies agreed within 0.13 meV per atom in nine of ten, but about one magnetic run in fifty ended in another state."}, "notes": ["A learned potential took the relaxation's first steps, and DFT finished it. No distortion of lower symmetry was looked for, except any that an order of spins or orbitals brings, so the crystal may be unstable against one.", "The values with spin–orbit coupling rest on a further run, with no atom moved. All the others leave it out. In our tests on six compounds, our DFT code and VASP differed by 0.01 eV per atom on average in the coupling's effect on the formation energy.", "The hull is built from a list of measured and predicted phases of these elements, in the same method. Most of those were relaxed by a learned potential and then loosely by DFT, which in a few left the potential's cell as it was.", "In our tests the cohesive energies of 22 transition metals missed by 0.4 eV per atom on average, and a compound carries its elements' errors in proportion.", "The states at the Fermi level are averaged over about 0.1 eV.", "The formation energy is relative to hcp Y (ferromagnetic in r²SCAN, unlike the real metal; the moments lower that metal by about 40 meV per Y atom), fcc Pt and tetragonal In.", "Our list of phases has no other structure of this formula, so none was compared."], "structure": {"cell": {"a": 3.522, "c": 7.74}, "sites": [["Y", "2g", 0, 0, 0.218], ["Pt", "1c", 0.5, 0.5, 0], ["In", "1d", 0.5, 0.5, 0.5]], "relaxed_in": "r²SCAN", "before_relaxation": {"source": "a calculated one from the Alexandria database", "space_group": "P4/mmm", "cell": {"a": 3.554, "c": 7.654}, "sites": [["Y", "2g", 0, 0, 0.2208], ["Pt", "1c", 0.5, 0.5, 0], ["In", "1d", 0.5, 0.5, 0.5]]}}, "values": {"formation_energy_eV_per_atom": -0.95, "energy_above_hull_meV_per_atom": 58, "cohesive_energy_eV_per_atom": 5.03, "band_gap_eV": 0.0, "states_at_fermi_level_per_eV_per_atom": 0.52, "unenhanced_sommerfeld_coefficient_mJ_per_K2_per_mol_of_atoms": 1.22, "density_g_per_cm3": 8.44, "volume_Å3_per_atom": 24.0, "magnetic_order": "none", "formation_energy_with_spin_orbit_eV_per_atom": -0.934, "band_gap_with_spin_orbit_eV": 0.0, "states_at_fermi_level_with_spin_orbit_per_eV_per_atom": 0.53, "dimensions_of_bonding": 3, "is_polar": false, "nearest_neighbours_Å": {"Y–Pt": 3.01, "Y–In": 3.31}, "neighbours": {"Y": "4 Pt at 3.01 Å, 4 In at 3.31 Å and 5 Y (1 at 3.37 and 4 at 3.52 Å)", "Pt": "8 Y at 3.01 Å and 4 Pt at 3.52 Å", "In": "8 Y at 3.31 Å and 4 In at 3.52 Å"}, "shortest_distances_of_other_pairs_Å": {"Pt–In": 3.87}, "lowest_mixture_of_other_formulas": [{"formula": "Y5Pt2In4", "space_group": "Pbam", "share_of_atoms": 0.647, "formation_energy_eV_per_atom": -0.947, "structure_is_by_analogy": true}, {"formula": "Y12Pt7In", "space_group": "I4/mcm", "share_of_atoms": 0.294, "formation_energy_eV_per_atom": -1.073, "structure_is_by_analogy": true}, {"formula": "YPt", "space_group": "Pnma", "share_of_atoms": 0.059, "formation_energy_eV_per_atom": -1.351, "structure_is_from": "the Materials Project"}], "energy_above_that_mixture_meV_per_atom": 58}, "notes_on_the_results": {"notes": ["No lower state came from starting with parallel or opposed spins."]}, "run_times": {"relaxation_and_ground_state": ["The learned potential PET-MAD, first guess at the structure, which DFT may not use (4 atoms): 10 s on 4 vCPUs (AMD EPYC).", "Our DFT code, r²SCAN single point, 12 runs: from 5 s (4 atoms, 300 k-points, light settings) to 17 s (8 atoms, 192 k-points, spin-polarised, light settings) on 4 vCPUs (AMD EPYC), summing to 1.8 min.", "Our DFT code, r²SCAN relaxation (4 atoms, 384 k-points, 5 steps): 15 s on 4 vCPUs (AMD EPYC).", "Our DFT code, r²SCAN relaxation (4 atoms, 2,028 k-points, 6 steps): 13 s on 16 vCPUs (AMD EPYC).", "Our DFT code, r²SCAN single point with band energies (4 atoms, 486 k-points, bands at 214 k-points): 13 s on 4 vCPUs (AMD EPYC).", "Our DFT code, r²SCAN single point with density of states (4 atoms, 1,600 k-points): 16 s on 4 vCPUs (AMD EPYC).", "Our DFT code, r²SCAN+SOC single point with density of states (4 atoms, 1,600 k-points): 16 s on 16 vCPUs (AMD EPYC).", "Together these used 18 vCPU-minutes."]}}